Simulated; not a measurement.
{"formula": "LaMn6Ge6", "space_group": "Immm", "property": "electric field gradients and quadrupole couplings", "method": {"name": "r²SCAN", "program": "dft", "known_error": "In our tests on 74 crystals, none a known magnet or with a U, 83 quadrupole couplings lay typically 10% from the measured ones, but small ones can be far off, and in four salts with nearly degenerate d orbitals Fe's Mössbauer splittings were mostly 1.6 to 3 times too large."}, "notes": ["The gradients are for atoms at rest. Vzz is the tensor's principal value of largest size. A coupling is the size of eQVzz/h, for the isotope's tabulated quadrupole moment Q (Stone, IAEA, INDC(NDS)-0833, 2021). A site's number counts its element's sites in the structure's order.", "The remaining notes are on the crystal's structure and ground state.", "r²SCAN can give a metal moments that are too large, or that the real one lacks, and can choose the wrong order.", "r²SCAN's large moments on Mn made several metals' volumes over 5% too large in our tests."], "caution": "Some of these results are doubtful; see the notes after them.", "values": {"sites": {"La": {"Vzz_1e21_V_per_m2": -0.92, "asymmetry": 0.64, "isotope": "139La", "quadrupole_coupling_size_MHz": 4.56, "highest_NQR_line_MHz": 0.936}, "Mn1": {"Vzz_1e21_V_per_m2": -2.76, "asymmetry": 0.41, "Vzz_axis": "along c", "isotope": "55Mn", "quadrupole_coupling_size_MHz": 22.0, "highest_NQR_line_MHz": 6.41}, "Mn2": {"Vzz_1e21_V_per_m2": -4.03, "asymmetry": 0.34, "Vzz_axis": "at 49° to its shortest bond (to Ge)", "isotope": "55Mn", "quadrupole_coupling_size_MHz": 32.2, "highest_NQR_line_MHz": 9.44}, "Ge1": {"Vzz_1e21_V_per_m2": -9.39, "asymmetry": 0.15, "isotope": "73Ge", "quadrupole_coupling_size_MHz": 44.5, "highest_NQR_line_MHz": 7.4}, "Ge2": {"Vzz_1e21_V_per_m2": -12.0, "asymmetry": 0.49, "isotope": "73Ge", "quadrupole_coupling_size_MHz": 56.7, "highest_NQR_line_MHz": 9.27}, "Ge3": {"Vzz_1e21_V_per_m2": 11.8, "asymmetry": 0.59, "isotope": "73Ge", "quadrupole_coupling_size_MHz": 56.1, "highest_NQR_line_MHz": 9.08}}}, "structure": {"cell": {"a": 5.553, "b": 8.181, "c": 9.518}, "sites": [["La", "2a", 0, 0, 0], ["Mn", "4h", 0, 0.24, 0.5], ["Mn", "8k", 0.25, 0.25, 0.25], ["Ge", "4g", 0, 0.3516, 0], ["Ge", "4i", 0, 0, 0.33], ["Ge", "4j", 0.5, 0, 0.1623]], "relaxed_in": "r²SCAN", "starting_structure": "a calculated one from the Alexandria database"}, "ground_state": {"method": "r²SCAN", "program": "dft", "energy_above_hull_meV_per_atom": 102, "magnetic_order": "antiferromagnetic", "kind_of_order_is_decided_in_this_method": false}, "notes_on_the_results": {"notes": ["By Löwdin's projections, Mn1's d orbitals hold 5.65 electrons, and dxy + dx²−y² − (dxz + dyz)/2 − dz² is −0.09, with z along the axis of Vzz; Mn2's d orbitals hold 5.68 electrons, and dxy + dx²−y² − (dxz + dyz)/2 − dz² is −0.17, with z along the axis of Vzz. These counts move charge from anions to cations, so they compare only between sites with like neighbours, and to about 0.03 electron. A positive imbalance makes Vzz more positive, but uneven p orbitals, which aren't counted, often outweigh it.", "At La, Ge1, Ge2 and Ge3, a coarser mesh of k-points may change the gradient by up to a quarter, or by 0.04 × 10²¹ V/m² where it is small.", "The gradients are those of the magnetic state, whose order, uneven filling of the orbitals or slight distortion can give a site a gradient or an asymmetry that the structure's symmetry forbids. Where it makes a site's atoms differ, the largest is given. Vzz runs from −12.0 to −11.4 at Ge2 and from +9.6 to +11.8 at Ge3. An NQR line leaves out the hyperfine field of that order, which would split it.", "The remaining notes are on the crystal's structure and ground state.", "The magnetic order is undecided, since the lowest states are too close to rank with confidence.", "In its magnetic order, a distortion shifts atoms by up to 0.03 Å, which is averaged out in the structure that is given."]}, "run_times": {"this_property": ["r²SCAN single point with electric field gradients, 2 runs (26 atoms, spin-polarised): 2.3 min (144 k-points) and 3.3 min (224 k-points) on 16 vCPUs (AMD EPYC).", "r²SCAN single point (26 atoms, 210 k-points, spin-polarised): 3.2 min on 16 vCPUs (AMD EPYC).", "Together these used 2.4 vCPU-hours."]}}